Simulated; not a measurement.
{"material": "amorphous Ge₀.₆Mg₀.₄O₁.₆ on GaN", "family": "amorphous insulators on GaN and silicon carbide", "design": {"channel": "GaN", "host": "Ge", "guest": "Mg", "share": 0.4, "nitrogen": 0}, "what": "one cell of amorphous Ge₀.₆Mg₀.₄O₁.₆", "formula": "Mg18Ge27O72", "method": "Quenched from the melt with the learned potential PET-MAD, which also gave the vibrations, and relaxed with its cell in r²SCAN (our DFT code). The gap with vibrations is from one snapshot, so its difference from the gap at rest is noisy. A gap is at Γ. It passes over one filled level for every 20 anions, and up to as many empty ones that are spread over fewer than ten atoms. The optical permittivity is from r²SCAN in VASP.", "check_against_measurements": {"summary": "Barriers for holes were compared with 18 photoemission values from three groups, mostly of simple oxides on GaN. A change of insulator within one group's values was 0.63 eV off, against 1.03 eV for predicting no change, but among the metal oxides alone it was hardly better than predicting no change. Barriers for electrons failed the same check (1.6 eV off, no better than no change), and oxynitrides, the interface's own dipole and the other properties are unchecked.", "properties": {"barrier for holes": {"bar": "missed, with an error in a change of 0.63 eV, where 0.5 was allowed and predicting no change gives 1.03", "least_change_taken_as_resolved": "0.65 eV"}}, "failed": {"barrier for electrons": "an error in a change of 1.63 eV, against a bar of 0.50 and 1.60 for predicting no change"}}, "caveats": ["The hybrid's gaps of these glasses can miss those of real films by about 2 eV either way. Silica's is 9.9 eV against a measured 8.9 (Afanas'ev and Stesmans, 2000), and MgO's barriers on GaN are 2.3 eV for holes and 0.1 for electrons, against a measured 1.2 and 2.8 (Supardan and colleagues, 2019)."], "caution": "Some of these results are doubtful; see the notes after them.", "quench_ps": 14.4, "partly_crystallised": false, "density_g_cm3": 3.635, "optical_permittivity_zz": 2.727, "gap_ev": {"r2scan": 3.397, "hse06": 4.569, "dielectric_dependent_pbe0": 6.537, "dielectric_dependent_pbe0_with_vibrations": 6.184}, "cations": {"Ge": {"anions_around": 4.148, "median_bond_angstrom": 1.758}, "Mg": {"anions_around": 4.667, "median_bond_angstrom": 2.014}}, "largest_force_left_ev_angstrom": 0.041, "structure_from_learned_potential": {"lattice_angstrom": [[11.768, 0.0, 0.0], [0.0, 11.768, 0.0], [0.0, 0.0, 11.768]], "sites_fractional": [["O", 0.249, 0.9785, 0.7273], ["O", 0.2285, 0.3804, 0.5435], ["O", 0.6328, 0.043, 0.2001], ["O", 0.7774, 0.7892, 0.3264], ["O", 0.4514, 0.3133, 0.5961], ["O", 0.4491, 0.0179, 0.0192], ["O", 0.8623, 0.3526, 0.3301], ["Mg", 0.0764, 0.8351, 0.0073], ["O", 0.978, 0.7022, 0.2259], ["O", 0.9974, 0.7486, 0.4528], ["O", 0.7536, 0.0096, 0.4424], ["O", 0.4665, 0.4981, 0.4412], ["O", 0.3615, 0.5926, 0.9648], ["O", 0.3693, 0.5634, 0.7068], ["Ge", 0.3369, 0.5128, 0.8417], ["O", 0.5973, 0.6737, 0.9039], ["Mg", 0.3058, 0.5523, 0.1251], ["Ge", 0.5805, 0.9885, 0.9501], ["O", 0.9532, 0.1948, 0.4537], ["Mg", 0.9714, 0.6943, 0.8264], ["O", 0.6267, 0.4506, 0.0405], ["Mg", 0.9157, 0.0368, 0.4772], ["Mg", 0.3946, 0.2803, 0.2031], ["Ge", 0.5523, 0.919, 0.6845], ["Mg", 0.6392, 0.1974, 0.0938], ["O", 0.5371, 0.0477, 0.4272], ["Ge", 0.3456, 0.9192, 0.0567], ["O", 0.9997, 0.6785, 0.9956], ["O", 0.8048, 0.9971, 0.8049], ["Ge", 0.6623, 0.0998, 0.5165], ["Ge", 0.1587, 0.4, 0.9853], ["Ge", 0.017, 0.253, 0.8244], ["O", 0.8111, 0.7686, 0.8536], ["O", 0.1697, 0.7873, 0.632], ["Mg", 0.2525, 0.1367, 0.7577], ["Mg", 0.5389, 0.3432, 0.3978], ["Ge", 0.7266, 0.4028, 0.7296], ["O", 0.4451, 0.4053, 0.869], ["O", 0.2227, 0.5339, 0.3631], ["O", 0.0749, 0.8237, 0.8423], ["Mg", 0.6819, 0.9185, 0.3119], ["O", 0.9829, 0.5664, 0.7318], ["Ge", 0.982, 0.2565, 0.3239], ["O", 0.7974, 0.1337, 0.6197], ["O", 0.278, 0.9056, 0.1882], ["Ge", 0.0216, 0.0279, 0.2157], ["O", 0.4244, 0.4485, 0.1892], ["O", 0.8696, 0.2231, 0.8491], ["O", 0.8284, 0.4059, 0.6186], ["Mg", 0.3294, 0.7196, 0.6408], ["Ge", 0.8047, 0.8651, 0.7375], ["Ge", 0.9132, 0.639, 0.107], ["Ge", 0.1432, 0.4307, 0.4338], ["O", 0.3867, 0.0997, 0.2391], ["O", 0.204, 0.4465, 0.8482], ["O", 0.6521, 0.1152, 0.926], ["O", 0.2955, 0.954, 0.4245], ["Mg", 0.8507, 0.3703, 0.9793], ["O", 0.9196, 0.8016, 0.6695], ["O", 0.7771, 0.6916, 0.0781], ["Ge", 0.0378, 0.8232, 0.5753], ["Ge", 0.5319, 0.1047, 0.2883], ["O", 0.275, 0.1523, 0.5887], ["O", 0.3603, 0.6603, 0.2511], ["O", 0.3943, 0.187, 0.8258], ["O", 0.3231, 0.7627, 0.8013], ["Ge", 0.7875, 0.3977, 0.2079], ["Ge", 0.5632, 0.4947, 0.1614], ["O", 0.1584, 0.4925, 0.0946], ["O", 0.5801, 0.0661, 0.6494], ["O", 0.0466, 0.9692, 0.5522], ["O", 0.5268, 0.9101, 0.8312], ["O", 0.6073, 0.4845, 0.7083], ["Mg", 0.5117, 0.2144, 0.7121], ["O", 0.4821, 0.2457, 0.0561], ["Ge", 0.3595, 0.5884, 0.39], ["O", 0.6828, 0.8507, 0.6546], ["Mg", 0.6037, 0.5066, 0.8899], ["O", 0.9585, 0.9448, 0.3265], ["O", 0.6618, 0.4503, 0.2719], ["Mg", 0.2137, 0.9972, 0.5648], ["O", 0.4486, 0.8558, 0.6083], ["O", 0.6696, 0.2608, 0.7514], ["O", 0.6586, 0.2461, 0.4815], ["Mg", 0.8202, 0.282, 0.5043], ["O", 0.9562, 0.1635, 0.2111], ["Ge", 0.7689, 0.1405, 0.7712], ["O", 0.6612, 0.8826, 0.0174], ["O", 0.7715, 0.4522, 0.8599], ["Ge", 0.3286, 0.2705, 0.5198], ["O", 0.2355, 0.898, 0.9626], ["Ge", 0.9202, 0.7927, 0.3316], ["O", 0.4317, 0.794, 0.0684], ["O", 0.1487, 0.0834, 0.2786], ["O", 0.3627, 0.7039, 0.4788], ["O", 0.3746, 0.2762, 0.3804], ["O", 0.1073, 0.3357, 0.3234], ["O", 0.0169, 0.4718, 0.502], ["Ge", 0.2768, 0.0125, 0.2927], ["Ge", 0.2115, 0.8591, 0.8017], ["Mg", 0.4292, 0.8573, 0.4453], ["Ge", 0.7073, 0.7508, 0.9642], ["O", 0.0296, 0.324, 0.6945], ["Ge", 0.3992, 0.2776, 0.9426], ["O", 0.1153, 0.1524, 0.8386], ["O", 0.7779, 0.29, 0.1077], ["Mg", 0.4416, 0.7311, 0.91], ["O", 0.0211, 0.3473, 0.9471], ["O", 0.5769, 0.6439, 0.1694], ["O", 0.5188, 0.8443, 0.3033], ["Mg", 0.4739, 0.478, 0.6115], ["Ge", 0.4775, 0.7442, 0.2053], ["O", 0.2674, 0.2965, 0.0176], ["O", 0.8798, 0.4894, 0.1235], ["Ge", 0.9773, 0.4547, 0.6453], ["O", 0.0178, 0.9531, 0.0954], ["O", 0.5598, 0.2471, 0.259]]}, "structure_after_r2scan": {"lattice_angstrom": [[11.697, -0.331, -0.129], [-0.331, 12.059, 0.287], [-0.129, 0.287, 11.516]], "sites_fractional": [["O", 0.258, 0.98, 0.7239], ["O", 0.2259, 0.3769, 0.5354], ["O", 0.6323, 0.0468, 0.2012], ["O", 0.7709, 0.7953, 0.3288], ["O", 0.4564, 0.3233, 0.5835], ["O", 0.4585, 0.0147, 0.016], ["O", 0.8457, 0.3468, 0.3207], ["Mg", 0.0693, 0.847, 0.0016], ["O", 0.9775, 0.7126, 0.2308], ["O", 0.9944, 0.7558, 0.4548], ["O", 0.7514, 0.0092, 0.45], ["O", 0.4576, 0.5129, 0.44], ["O", 0.3623, 0.5921, 0.9657], ["O", 0.3773, 0.5686, 0.706], ["Ge", 0.3463, 0.5127, 0.8441], ["O", 0.5975, 0.6679, 0.9143], ["Mg", 0.3054, 0.5489, 0.1258], ["Ge", 0.5865, 0.9756, 0.9542], ["O", 0.9414, 0.194, 0.4492], ["Mg", 0.9689, 0.6923, 0.8261], ["O", 0.6545, 0.4714, 0.0724], ["Mg", 0.9176, 0.0357, 0.469], ["Mg", 0.4023, 0.2807, 0.1927], ["Ge", 0.5488, 0.9134, 0.6879], ["Mg", 0.6465, 0.1893, 0.094], ["O", 0.5358, 0.042, 0.4301], ["Ge", 0.347, 0.9169, 0.0525], ["O", 0.0045, 0.6835, 0.9992], ["O", 0.8097, 0.9928, 0.8117], ["Ge", 0.6653, 0.0959, 0.5239], ["Ge", 0.172, 0.3832, 0.9876], ["Ge", 0.0174, 0.2424, 0.8239], ["O", 0.8118, 0.7681, 0.8604], ["O", 0.1654, 0.7917, 0.6351], ["Mg", 0.2512, 0.1336, 0.7544], ["Mg", 0.5436, 0.3398, 0.4], ["Ge", 0.7248, 0.3964, 0.7353], ["O", 0.4571, 0.4158, 0.8793], ["O", 0.2113, 0.5347, 0.3548], ["O", 0.0687, 0.8291, 0.8343], ["Mg", 0.6802, 0.9218, 0.3172], ["O", 0.9868, 0.5677, 0.7315], ["Ge", 0.9618, 0.2585, 0.3128], ["O", 0.7904, 0.1335, 0.6305], ["O", 0.2808, 0.9056, 0.1869], ["Ge", 0.0163, 0.0345, 0.204], ["O", 0.428, 0.4495, 0.1806], ["O", 0.8694, 0.217, 0.8556], ["O", 0.8269, 0.4031, 0.6224], ["Mg", 0.3215, 0.7179, 0.6416], ["Ge", 0.8061, 0.8686, 0.7418], ["Ge", 0.918, 0.6393, 0.1133], ["Ge", 0.1322, 0.4276, 0.428], ["O", 0.3891, 0.1029, 0.2329], ["O", 0.2178, 0.4312, 0.8465], ["O", 0.661, 0.1019, 0.9181], ["O", 0.2911, 0.957, 0.4208], ["Mg", 0.8698, 0.3574, 0.98], ["O", 0.9089, 0.8032, 0.6655], ["O", 0.7818, 0.6896, 0.0897], ["Ge", 0.0329, 0.829, 0.5774], ["Ge", 0.5341, 0.1058, 0.2896], ["O", 0.2795, 0.1571, 0.5829], ["O", 0.3573, 0.6585, 0.2457], ["O", 0.3938, 0.1997, 0.8168], ["O", 0.315, 0.7599, 0.804], ["Ge", 0.768, 0.4072, 0.1939], ["Ge", 0.5652, 0.5101, 0.1799], ["O", 0.1637, 0.4727, 0.0936], ["O", 0.574, 0.0597, 0.6561], ["O", 0.0479, 0.9726, 0.5511], ["O", 0.5262, 0.8949, 0.8389], ["O", 0.6148, 0.4838, 0.7114], ["Mg", 0.5104, 0.2111, 0.6958], ["O", 0.5002, 0.2474, 0.0482], ["Ge", 0.3469, 0.5945, 0.3924], ["O", 0.6785, 0.8539, 0.6603], ["Mg", 0.6205, 0.5047, 0.9027], ["O", 0.9541, 0.9493, 0.3203], ["O", 0.6582, 0.4522, 0.2912], ["Mg", 0.217, 0.0048, 0.5587], ["O", 0.4446, 0.8488, 0.6087], ["O", 0.6655, 0.2565, 0.7551], ["O", 0.655, 0.2389, 0.4875], ["Mg", 0.8192, 0.2841, 0.5054], ["O", 0.9503, 0.1635, 0.2019], ["Ge", 0.7603, 0.1333, 0.7845], ["O", 0.6678, 0.8755, 0.0274], ["O", 0.776, 0.4406, 0.8691], ["Ge", 0.3273, 0.2788, 0.509], ["O", 0.2338, 0.9, 0.9573], ["Ge", 0.9149, 0.7975, 0.3299], ["O", 0.4302, 0.7962, 0.0655], ["O", 0.1511, 0.085, 0.2613], ["O", 0.3431, 0.7087, 0.4747], ["O", 0.374, 0.2824, 0.3684], ["O", 0.0919, 0.3377, 0.3174], ["O", 0.0137, 0.4701, 0.5013], ["Ge", 0.2744, 0.0142, 0.2829], ["Ge", 0.2099, 0.8567, 0.7936], ["Mg", 0.4199, 0.8603, 0.4426], ["Ge", 0.7095, 0.7484, 0.9739], ["O", 0.0295, 0.3296, 0.6989], ["Ge", 0.4094, 0.28, 0.9371], ["O", 0.1109, 0.1431, 0.829], ["O", 0.7757, 0.2942, 0.1041], ["Mg", 0.4437, 0.7314, 0.9081], ["O", 0.0334, 0.3256, 0.9517], ["O", 0.5786, 0.6553, 0.1801], ["O", 0.5158, 0.8454, 0.3053], ["Mg", 0.479, 0.4853, 0.6111], ["Ge", 0.4766, 0.7474, 0.2072], ["O", 0.2828, 0.2875, 0.0239], ["O", 0.8874, 0.4929, 0.1307], ["Ge", 0.9757, 0.4568, 0.6489], ["O", 0.0105, 0.963, 0.0828], ["O", 0.5661, 0.2463, 0.261]]}, "notes_on_the_results": {"known_limit": "Against 12 measured cases on GaN and SiC, ten of this method's conduction edges were within about 0.8 eV, as often high as low. MgO's was about 3 eV too low, and that of an oxide of Al and Ti 1.5 eV too high. So a change in the barrier for electrons between insulators was no better than predicting none. "}, "run_times": ["r²SCAN and HSE06 on the channel's crystal in our DFT code (4 atoms): 11 s on 16 vCPUs (Intel Xeon).", "melt, quench and vibrations of the glass with PET-MAD, 6 runs (117 atoms): 1,031 to 1,097 s each on 4 vCPUs (Intel Xeon).", "r²SCAN relaxation of the glass in our DFT code, 6 runs (117 atoms): 153 to 381 s each on 16 vCPUs (AMD EPYC, Intel Xeon).", "levels of the glass in our DFT code, once with HSE06 and twice with dielectric-dependent PBE0, 6 runs (117 atoms): 289 to 491 s each on 16 vCPUs (AMD EPYC).", "melt and quench of the insulator on the channel with PET-MAD, 10 runs (302 atoms): 1,210 to 2,811 s each on 16 vCPUs (AMD EPYC).", "r²SCAN relaxation of the stack in our DFT code, 10 runs (392 atoms): 308 to 694 s each on 16 vCPUs (AMD EPYC, Intel Xeon)."]}